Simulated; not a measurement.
{"title": "Diffusion of Si through orthorhombic MoN, by Mo vacancies", "series": ["Guests in orthorhombic MoN, on the Mo site", "Si in conducting nitrides, on a metal's site"], "method": "Plane-wave PAW DFT in our DFT code, in a neutral periodic cell of the ideal crystal, of fixed size, at 0 K, with no zero-point energy or spin–orbit coupling. The learned potentials PET-MAD-S 1.6 and PET-OMat-S 1.0 proposed starting structures, and give none of the values. r²SCAN relaxed them with quicker settings: a 2×2×2 k-mesh, a smearing of 0.2 eV, coarser grids, larger cores for a host's late metals, and plane waves that fade out around 390 eV. r²SCAN's energies are single points at those structures, on a 7×7×6 mesh (interpolated from a coarser one) with that cutoff at 510 eV and a search for lower electronic and magnetic states, and are extrapolated from a smearing of 0.1 eV to none. PBEsol, RPBE and optB86b-vdW gave single points on the coarse mesh, with spin only where r²SCAN has moments and with those structures stretched to each one's own lattice, and take r²SCAN's correction for the mesh. ", "search": "As the barrier was high, each potential led a search of its own. In the one that is kept, the potential found 38 forms and tried 238 paths between them. Over both, r²SCAN made 57 relaxations, screened the saddles that could matter by single points, and made 48 climbing-image elastic bands, from bent starts. No saddle's vibrations were calculated. The search allows one vacancy, within 4.8 Å of the guest, and at most one host atom on a wrong site, so it leaves out clusters of vacancies. This is diffusion through the perfect lattice, while in a real film grain boundaries are often much faster.", "definitions": "The migration barrier is the highest saddle of the lowest path found on which the guest can travel without end, over the defect's lowest form. The pair has to travel as a whole, so the vacancy must also get round the guest, or leave it and come back. A binding energy is positive where the two attract. The activation energies are the highest saddle over the lone guest on its site, with and without the cost of making the vacancy, and hold at low temperature while few guests are paired. But where a vacancy costs less than the binding energy, most guests on these sites are paired in equilibrium, so the one with equilibrium vacancies counts from the pair, and equals the migration barrier. Clusters aren't allowed for. A guest that prefers another sort of site has to pay that difference too. A removed host atom goes to a reservoir at either of two limits. Each is where the host meets that pure element (body-centred cubic Mo; N₂ gas) or, if that comes first, where the other element's vacancies cost nothing. Each method has its own limits, which are named as in r²SCAN. These are outer bounds, which ignore antisites, the host's other compounds and any that the guest would form. A relaxation volume is by how much the defect would swell the crystal at a fixed shape (which the bulk modulus also assumes), and directions are on the conventional cell's three axes.", "known_errors": "Against measurements, the main method's activation energies with equilibrium vacancies, taken at a pure element's chemical potential or midway between the two and not at these records' narrower limits, were 51% off on average (2.25 eV, and at worst 101% too high, for Mo in MoSi₂) for 10 cases in TiC, ZrC, NbC, NiAl, MoSi₂, TiSi₂, CoSi₂ and TiN, and 9 were too high. That misses our mark for the values. The other functionals erred alike. The cell's size and the search's limits explain a part. The rest, which wasn't tested, is probably that real samples are off stoichiometry, and diffuse by clusters of defects or along boundaries. So diffusion in a real film may be many decades faster. The barrier wasn't checked apart from the other terms. In tests, a final mesh 1.6 times as dense moved 9 barriers by 0.01 eV on average (0.4% of their size, and 0.03 eV at most), and 21 vacancies' formation energies by 0.03 eV on average (1.4% of their size, and 0.13 eV at most). Cells of twice the size moved 14 barriers by 0.09 eV on average (3.0% of their size, and 0.39 eV at most), and 12 vacancies' formation energies by 0.07 eV on average (2.3% of their size, and 0.29 eV at most). VASP in our DFT code's place moved 7 barriers by 0.01 eV on average (0.3% of their size, and 0.02 eV at most), and 4 vacancies' formation energies by 0.01 eV on average (0.3% of their size, and 0.02 eV at most). The search can miss a lower path or form. Of 53 routes that a test searched again, twice as hard and with other potentials, 4 ended with a saddle or a resting form over 0.1 eV lower, and 2 with one that much higher, by up to 23% of the barrier. Binding energies are less sure in proportion. The denser mesh moved 7 of them by 0.03 eV on average (9% of their size, and 0.06 eV at most), and the larger cells moved 10 by 0.04 eV (10%, and 0.14 eV at most).", "doubts": ["Some of these results are doubtful; see the notes after them."], "host": {"name": "orthorhombic MoN", "structure": "MnP type, a distortion of the NiAs stacking, as a model of the hexagonal δ phase, which is unstable at 0 K in r²SCAN", "space_group": "Pnma (62)", "r²SCAN lattice constants, Å": [5.619, 2.854, 5.016], "r²SCAN bulk modulus, GPa": 355, "supercell": "96 sites, at least 10.24 Å from their images", "formation energy, eV per atom": {"r²SCAN": -0.51, "PBEsol": -0.61, "RPBE": -0.22, "optB86b-vdW": -0.59}, "r²SCAN mean Bader charges, e": {"Mo": 1.48, "N": -1.48}, "r²SCAN chemical potentials, in eV from the pure elements'": {"Mo-rich": {"Mo": 0.0, "N": -1.03}, "N-rich": {"Mo": -1.03, "N": 0.0}}}, "values": {"migration barrier, eV": {"r²SCAN": 3.06, "PBEsol": 3.22, "RPBE": 2.85, "optB86b-vdW": 3.13}, "vacancy's formation energy, eV": {"against pure Mo": {"r²SCAN": 1.04, "PBEsol": 1.07, "RPBE": 0.53, "optB86b-vdW": 1.07}, "Mo-rich": {"r²SCAN": 1.04, "PBEsol": 1.07, "RPBE": 0.53, "optB86b-vdW": 1.07}, "N-rich": {"r²SCAN": 0.01, "PBEsol": 0.0, "RPBE": 0.09, "optB86b-vdW": 0.0}}, "activation energy with equilibrium vacancies, eV": {"Mo-rich": {"r²SCAN": 3.06, "PBEsol": 3.29, "RPBE": 2.85, "optB86b-vdW": 3.13}, "N-rich": {"r²SCAN": 3.06, "PBEsol": 3.22, "RPBE": 2.85, "optB86b-vdW": 3.13}}, "binding energy of the lowest pair, eV": {"r²SCAN": 1.55, "PBEsol": 1.0, "RPBE": 1.25, "optB86b-vdW": 1.21}, "activation energy at a fixed concentration of vacancies, eV": {"r²SCAN": 1.51, "PBEsol": 2.22, "RPBE": 1.6, "optB86b-vdW": 1.92}, "r²SCAN binding energy of a pair 4.01 Å apart, partly with the quicker settings, eV": 0.18, "the path's highest hop that moves the guest": {"in which": "an atom of Mo moves 1.9 Å and the guest moves 1.12 Å", "its top over the lowest pair, eV": {"r²SCAN": 3.06, "PBEsol": 3.22, "RPBE": 2.85, "optB86b-vdW": 3.13}}, "directions": "That barrier is for travel along [0 1 0] or any equivalent. A vacancy that goes further than 4.8 Å from the guest wasn't tried, and might open more directions at that barrier.", "migration barrier in all three dimensions (an upper bound), eV": {"r²SCAN": 3.76, "PBEsol": 3.85, "RPBE": 3.46, "optB86b-vdW": 3.79}, "agreement": "r²SCAN, PBEsol, RPBE and optB86b-vdW put the migration barrier from 2.85 to 3.22 eV, a spread of 12% of r²SCAN's value."}, "rates": {"about": "Each is log₁₀ of a rate in s⁻¹, as ν exp(−E/kT) with that functional's energy. ν is 5.2 THz, the frequency in a sine-shaped well of the limiting hop's r²SCAN height, length and mass. That leaves out the entropy and the number of equivalent hops, which can add two or more decades, and an error of 0.1 eV is 0.75 decades at 400 °C.", "one pair's passages over the highest saddle": {"100 °C": {"r²SCAN": -28.7, "PBEsol": -30.8, "RPBE": -25.7, "optB86b-vdW": -29.6}, "400 °C": {"r²SCAN": -10.2, "PBEsol": -11.4, "RPBE": -8.6, "optB86b-vdW": -10.8}, "800 °C": {"r²SCAN": -1.7, "PBEsol": -2.4, "RPBE": -0.7, "optB86b-vdW": -2.0}}}, "the lowest form, in r²SCAN": {"form": "The guest lies off the sites, 1.38 Å from the nearest. Empty sites: Mo (1.4 Å from the guest), Mo (1.4 Å from the guest).", "guest's nearest atoms' distances, Å": {"N": [1.67, 1.67, 1.67]}, "guest's Bader charge, e": 3.04, "guest's Bader volume, Å³": 4.5, "guest's moment, μB": 0.0, "relaxation volume, Å³": -3.3, "atoms around the guest (x y z from it, Å)": "N -0.06 -1.42 0.87; N 0.07 0.00 -1.67; N -0.06 1.42 0.87; Mo 1.50 1.36 2.44; Mo 1.50 -1.35 2.44; Mo -1.40 -1.56 -2.39; Mo -1.40 1.56 -2.39; Mo -1.39 -2.91 -0.11; Mo 1.46 -2.87 0.18; Mo 1.46 2.87 0.17; Mo -1.40 2.91 -0.11; N 2.80 1.45 -0.78; N 2.80 -1.45 -0.78; N -2.75 0.00 1.75; N 0.14 -2.86 -1.59; N 0.14 2.87 -1.59; N -2.85 1.45 -0.83; Mo -1.38 1.38 2.67; Mo -1.36 -1.38 2.69; N -2.87 -1.45 -0.83; Mo 1.48 -1.50 -2.57; Mo 1.47 1.50 -2.59"}, "the highest saddle, in r²SCAN": {"on a hop in which": "an atom of Mo moves 1.9 Å and the guest moves 1.12 Å", "guest's nearest atoms' distances, Å": {"N": [1.76, 1.8, 1.81]}, "guest's Bader charge, e": 2.47, "guest's Bader volume, Å³": 5.1, "guest's moment, μB": 0.0, "relaxation volume, Å³": -1.6, "atoms around the guest (x y z from it, Å)": "N 1.04 -1.37 -0.40; N 1.07 1.37 -0.47; N -1.37 0.01 -1.17; Mo -0.40 0.55 2.25; N -1.61 -1.39 1.34; N 1.47 0.02 2.05; Mo 2.67 0.08 0.33; Mo -0.18 1.54 -2.27; Mo -0.19 -1.51 -2.29; N -1.88 1.53 1.32; Mo -0.23 2.87 0.67; Mo -2.98 -0.07 0.31; Mo -0.22 -2.95 0.62; N 1.24 0.02 -2.93; N -1.50 -2.83 -1.19; N -1.50 2.87 -1.18"}, "path": {"about": "Energies here are r²SCAN's with the quicker settings, over form A, which is the lowest with the final ones. These hops can be repeated without end, and each round advances the guest by 1.43 Å along [0 1 0] on average.", "forms": {"A": {"energy, eV": 0.0, "form": "The guest lies off the sites, 1.38 Å from the nearest. Empty sites: Mo (1.4 Å from the guest), Mo (1.4 Å from the guest)."}, "B": {"energy, eV": 0.94, "form": "The guest is on a site of Mo, 0.51 Å from its centre. Empty site: Mo (2.1 Å from the guest)."}, "C": {"energy, eV": 2.4, "form": "The guest is on a site of Mo, 0.69 Å from its centre. Empty or shared sites: Mo (3.2 Å from the guest), Mo (3.2 Å from the guest). An atom of Mo (2.3 Å from the guest) lies off the sites, 1.95 Å from an atom of N."}}, "hops": [{"from": "B", "to": "C", "in which": "an atom of Mo moves 1.9 Å and the guest moves 1.12 Å", "top, eV": 3.04}, {"from": "C", "to": "B", "in which": "an atom of Mo moves 1.9 Å and the guest moves 1.12 Å", "top, eV": 3.04}, {"from": "B", "to": "B", "in which": "the guest moves 1.63 Å", "top, eV": 1.33}]}, "notes_on_the_results": {"doubts": ["With the quicker settings the perfect supercell distorts by itself, and gains 0.07 eV. Its defects may distort it differently, so their energies are uncertain by about that much.", "The final run for another saddle fell 0.10 eV into another electronic or magnetic state, and the atoms weren't relaxed again."]}, "run_times": ["r²SCAN relaxation of the perfect supercell, in our DFT code (96 atoms): 48 s on 16 vCPUs (AMD EPYC).", "r²SCAN single points at the full cutoff, on the fine mesh with a search for lower electronic states, and on the coarse mesh, in our DFT code, 3 runs (95 to 96 atoms): 509 to 1,075 s each on 16 vCPUs (AMD EPYC, Intel Xeon).", "single points in PBEsol, RPBE, optB86b-vdW, in our DFT code, 3 runs (95 to 96 atoms): 63 to 126 s each on 8 vCPUs (AMD EPYC).", "relaxations of a reference crystal or molecule in each functional, in our DFT code, 8 runs (1 to 8 atoms): 6 to 66 s each on 8 vCPUs (AMD EPYC).", "a search for forms and paths with the learned potential PET-OMat-S 1.0, which only proposes structures (95 atoms): 1,157 s on 8 vCPUs (AMD EPYC).", "a stretch of the search for the lowest path, which is many r²SCAN relaxations and elastic bands, in our DFT code, 3 runs (95 atoms): 716 to 3,065 s each on 16 vCPUs (AMD EPYC, Intel Xeon).", "a search for forms and paths with the learned potential PET-MAD-S 1.6, which only proposes structures (95 atoms): 2,369 s on 8 vCPUs (Intel Xeon).", "a stretch of the search for the lowest path, which is many r²SCAN relaxations and elastic bands, in our DFT code (95 atoms): 624 s on one H100.", "r²SCAN single points at the full cutoff, on the fine mesh with a search for lower electronic states, and on the coarse mesh, in our DFT code, 5 runs (95 atoms): 37 to 64 s each on one H100.", "single points in PBEsol, RPBE, optB86b-vdW, in our DFT code (95 atoms): 84 s on one H100.", "single points in HSE06, in our DFT code (95 atoms): 88 s on one H100.", "a search for single sites' forms with the learned potential PET-OMat-S 1.0, which only proposes structures, 2 runs (95 to 96 atoms): 49 to 493 s each on 4 vCPUs (AMD EPYC).", "r²SCAN relaxations of one site, in our DFT code, 2 runs (95 to 96 atoms): 68 to 96 s each on 8 vCPUs (AMD EPYC)."]}